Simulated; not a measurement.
{"material": "amorphous Ta₇₄Hf₂₆ oxide", "family": "amorphous high-κ oxides", "design": {"base": "Ta", "second": "Hf", "second_percent": 26, "third": null, "third_percent": 0, "fourth": null, "fourth_percent": 0, "nitrogen": 0}, "nominal_atomic_percent": {"Hf": 7.72, "O": 70.33, "Ta": 21.96}, "method": "One cell of this glass, which learned potentials quenched from the melt and DFT then relaxed. One cell's values scatter about the glass's. Springs kept the hot anions from pairing. So fast a quench leaves more disorder than a real glass has, and the composition may really crystallise or unmix. VASP then calculated the cells in r²SCAN+rVV10 at one k-point, without spin. A cell counts as relaxed if no force is over 0.15 eV/Å. A learned potential proposes how the ions follow a strain or a field, and directions in which it slides are pinned. That can leave one cell's modulus a fifth too high. The moduli are Voigt's averages, an upper bound. Neighbours are counted within 1.32 times the cation's usual distance to its three nearest anions, and their means are over the cations. The mean bond length averages each kind of bond's median. The formation energy is from the elements' crystals and molecules, whose runs had their own cutoff and k-meshes, with no correction. The electrons' responses are plain r²SCAN's. The spectrum is of independent electrons on a finer mesh, with the empty bands raised by HSE06's shift. Tauc's line is fitted where α is 30,000 to 200,000 per cm, and no gap is given where it ends well below the cells' lowest transitions. The index is at 633 nm, from ε∞ in a finite field, with that spectrum's dispersion.", "check_against_measurements": {"summary": "Against measurements on dense films and bulk glasses of oxides and oxynitrides, this method's mean error, and its root-mean-square error in a change, were: density 1% low and 5% (45 cases); Young's modulus 18% low and 21% (29 cases); index 1% high and 3% (34 cases); dielectric constant κ 3% low and 37% (76 cases); Tauc gap 13% low and 23% (31 cases, and 1 with no value). Over amorphous materials of all sorts, they were 1% high and 2% for 50 bond lengths, and 1% high and 13% for 53 coordination numbers. No formation energy or thermal conductivity was compared.", "properties": {"density": {"bar": "met", "least_change_taken_as_resolved": "12%"}, "Young's modulus": {"bar": "missed, with an error in a change of 21% (23% among films), against a bar of 11% and 64% for predicting no change", "least_change_taken_as_resolved": "26%"}, "refractive index": {"bar": "missed, with an error in a change of 4.1% among films, against a bar of 3.5% and 19% for predicting no change", "least_change_taken_as_resolved": "7%"}, "dielectric constant κ": {"bar": "missed, with an error in a change of 37% (45% among films), against a bar of 15% and 90% for predicting no change", "least_change_taken_as_resolved": "57%"}, "Tauc gap": {"bar": "missed, with an error in a change of 23%, against a bar of 9% and 39% for predicting no change", "least_change_taken_as_resolved": "26%"}, "mean bond length": {"bar": "missed, with an error in a change of 2.7% among films, against a bar of 2% and 22% for predicting no change", "least_change_taken_as_resolved": "4%"}, "mean coordination number": {"bar": "missed, with an error in a change of 13% (15% among films), against a bar of 10% and 69% for predicting no change", "least_change_taken_as_resolved": "17%"}}}, "atoms_in_the_cell": {"Hf": 8, "O": 71, "Ta": 22}, "density_g_per_cm3": 7.938, "youngs_modulus_gpa": 114.639, "mean_coordination": 5.767, "mean_bond_length_angstrom": 1.995, "formation_energy_ev_per_atom": -3.189, "bulk_modulus_gpa": 73.708, "shear_modulus_gpa": 46.196, "failures": [], "structure_from_the_learned_potential": {"cubic_cell_side_angstrom": 11.197, "positions_angstrom": {"Hf": [[7.333, 4.284, 10.75], [1.219, 3.704, 7.495], [0.132, 4.883, 2.479], [1.288, 9.599, 6.893], [5.138, 1.299, 0.819], [9.572, 9.027, 4.896], [8.023, 10.182, 2.305], [5.532, 2.539, 4.451]], "O": [[4.911, 1.979, 2.643], [3.815, 10.85, 0.835], [5.523, 9.663, 6.139], [4.729, 5.684, 1.971], [0.692, 5.59, 4.332], [9.787, 10.401, 9.14], [7.081, 6.115, 9.91], [5.974, 8.667, 0.547], [10.19, 6.607, 9.908], [2.556, 7.944, 6.234], [8.064, 8.112, 2.408], [9.411, 4.719, 3.309], [9.236, 4.09, 10.131], [7.267, 0.389, 7.908], [2.732, 4.854, 10.79], [5.166, 8.269, 8.623], [1.181, 9.99, 1.143], [0.158, 2.51, 8.833], [10.285, 10.903, 5.17], [6.127, 10.833, 2.003], [10.613, 2.96, 2.015], [10.278, 8.699, 11.073], [9.866, 2.422, 4.607], [0.233, 8.383, 5.52], [8.002, 4.311, 6.613], [2.778, 2.875, 8.634], [10.417, 6.636, 1.913], [9.005, 7.014, 7.75], [5.49, 3.264, 11.056], [0.167, 4.401, 0.285], [1.944, 1.068, 2.439], [2.825, 4.621, 6.547], [7.642, 5.496, 1.22], [7.158, 3.039, 8.98], [8.321, 2.885, 0.957], [8.579, 9.458, 6.679], [9.266, 1.874, 7.147], [4.98, 6.647, 6.447], [1.546, 11.053, 9.906], [10.103, 9.422, 2.806], [6.38, 0.594, 10.543], [0.365, 0.184, 7.484], [3.32, 1.929, 11.145], [3.815, 1.577, 5.055], [4.9, 4.503, 4.705], [3.346, 6.698, 4.211], [10.781, 4.87, 6.744], [8.703, 0.825, 2.744], [3.429, 8.156, 1.468], [4.531, 6.696, 10.697], [9.307, 1.343, 10.109], [3.135, 9.795, 7.695], [3.865, 10.251, 3.496], [6.973, 6.027, 3.943], [5.637, 3.104, 6.63], [7.731, 8.979, 9.536], [5.424, 8.12, 3.303], [4.75, 4.649, 8.669], [6.904, 1.225, 5.524], [8.483, 10.509, 0.424], [0.993, 2.378, 5.992], [1.44, 7.17, 0.114], [2.046, 5.381, 2.046], [7.754, 10.027, 4.399], [9.215, 6.951, 4.911], [0.125, 8.585, 8.253], [1.734, 10.748, 5.228], [7.196, 3.197, 3.577], [1.245, 8.043, 2.998], [1.276, 5.399, 8.669], [0.349, 1.477, 0.066]], "Ta": [[3.186, 6.372, 0.917], [4.807, 9.353, 2.014], [4.598, 4.8, 6.775], [2.795, 0.445, 4.034], [11.172, 8.547, 1.511], [10.041, 2.836, 0.063], [11.143, 0.688, 9.315], [5.1, 6.216, 3.684], [1.566, 7.185, 4.577], [1.985, 0.4, 0.565], [9.227, 5.746, 6.429], [8.38, 6.292, 2.695], [10.618, 1.352, 5.95], [0.589, 5.811, 10.292], [9.711, 8.346, 9.143], [4.298, 8.509, 6.996], [7.168, 10.602, 6.175], [7.419, 2.515, 7.295], [6.064, 7.638, 10.176], [3.783, 3.554, 9.999], [7.954, 10.995, 9.938], [8.864, 2.64, 3.014]]}}, "structure_relaxed_by_dft": {"cubic_cell_side_angstrom": 11.104, "positions_angstrom": {"Hf": [[7.278, 4.313, 10.604], [1.219, 3.665, 7.525], [0.154, 4.789, 2.403], [1.057, 9.618, 6.533], [5.131, 1.332, 0.936], [9.348, 8.783, 4.731], [8.001, 10.061, 2.232], [5.428, 2.502, 4.513]], "O": [[4.493, 1.771, 2.826], [3.846, 10.773, 0.895], [5.395, 9.611, 6.012], [4.791, 5.704, 2.122], [0.626, 5.355, 4.313], [9.696, 10.328, 9.005], [6.984, 6.174, 9.811], [6.008, 8.617, 0.66], [10.292, 6.568, 9.702], [2.403, 7.883, 6.167], [8.15, 8.07, 2.955], [9.287, 4.531, 3.272], [9.143, 4.187, 9.917], [7.253, 0.316, 7.832], [2.791, 4.826, 10.78], [4.915, 8.283, 8.583], [1.28, 9.904, 1.192], [0.078, 2.603, 8.968], [10.223, 10.463, 5.63], [6.112, 10.83, 2.085], [10.528, 2.943, 1.845], [10.26, 8.614, 10.922], [9.767, 2.04, 4.354], [0.169, 8.25, 5.237], [7.954, 4.18, 6.53], [2.772, 2.807, 8.617], [10.279, 6.535, 1.921], [8.794, 6.909, 7.789], [5.467, 3.271, 11.086], [0.221, 4.424, 0.185], [1.876, 1.216, 2.347], [2.798, 4.571, 6.486], [7.58, 5.572, 1.197], [7.075, 2.956, 8.939], [8.272, 2.963, 0.807], [8.234, 9.05, 6.488], [9.261, 1.829, 6.983], [4.944, 6.643, 6.246], [1.542, 10.875, 9.848], [10.108, 9.401, 2.709], [6.292, 0.592, 10.516], [0.532, 0.353, 7.464], [3.354, 1.891, 11.074], [3.737, 1.627, 5.23], [4.87, 4.454, 4.713], [3.288, 6.601, 4.162], [10.732, 4.878, 6.897], [8.762, 0.768, 2.32], [3.464, 8.104, 1.58], [4.485, 6.7, 10.686], [9.193, 1.327, 10.009], [2.962, 9.934, 7.353], [3.735, 10.185, 3.572], [6.972, 5.829, 3.99], [5.589, 3.105, 6.647], [7.612, 8.916, 9.381], [5.471, 8.153, 3.441], [4.748, 4.665, 8.643], [6.797, 1.273, 5.555], [8.368, 10.233, 0.334], [0.896, 2.509, 5.95], [1.509, 7.165, 0.212], [2.075, 5.205, 2.065], [7.828, 10.261, 4.337], [9.204, 6.72, 4.94], [0.014, 8.572, 7.956], [1.452, 11.066, 4.99], [6.972, 2.863, 3.251], [1.245, 7.787, 2.914], [1.541, 5.439, 8.569], [0.354, 1.43, 0.052]], "Ta": [[3.274, 6.294, 1.062], [4.765, 9.351, 2.11], [4.564, 4.8, 6.728], [2.836, 0.67, 3.918], [0.088, 8.473, 1.462], [10.029, 2.897, 10.97], [11.079, 0.636, 9.243], [5.138, 6.283, 3.869], [1.501, 6.964, 4.54], [1.997, 0.44, 0.559], [9.145, 5.642, 6.501], [8.373, 6.162, 2.736], [10.621, 1.241, 5.799], [0.786, 5.831, 10.173], [9.623, 8.278, 9.029], [4.102, 8.561, 6.923], [7.076, 10.451, 6.094], [7.382, 2.43, 7.229], [5.984, 7.691, 10.096], [3.814, 3.534, 9.944], [7.857, 10.948, 9.827], [8.755, 2.543, 2.795]]}}, "run_times": ["melt and quench on the learned potential PET-MAD-S 1.6 (with VASP's single points, to correct its pressure), 6 runs (98 to 101 atoms): 5,950 to 6,920 s each on 4 vCPUs (AMD EPYC).", "r²SCAN+rVV10 relaxation in VASP, 6 runs (98 to 101 atoms): 544 to 2,208 s each on 16 vCPUs (AMD EPYC, Intel Xeon).", "r²SCAN response to a field in VASP, 4 runs (98 to 101 atoms): 1,351 to 2,554 s each on 16 vCPUs (AMD EPYC, Intel Xeon).", "r²SCAN+rVV10 force constants in VASP, 4 runs (98 to 101 atoms): 688 to 863 s each on 16 vCPUs (AMD EPYC).", "r²SCAN+rVV10 elastic constants in VASP, 6 runs (98 to 101 atoms): 892 to 2,229 s each on 16 vCPUs (AMD EPYC, Intel Xeon).", "HSE06 levels in VASP, 4 runs (98 to 101 atoms): 220 to 364 s each on 16 vCPUs (AMD EPYC, Intel Xeon).", "r²SCAN optical spectrum in VASP, 4 runs (98 to 101 atoms): 590 to 895 s each on 16 vCPUs (AMD EPYC)."]}